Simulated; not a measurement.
{"formula": "MoTe2", "space_group": "P6_3/mmc", "property": "Seebeck coefficient against doping and temperature", "of": {"carriers": "holes"}, "method": {"name": "Boltzmann equation at a constant relaxation time, on r²SCAN's bands with spin–orbit coupling and without rVV10", "program": "The DFT code and BoltzTraP2 26.3.1", "known_error": "In our tests on 18 doped crystals with gaps under 1 eV in r²SCAN, it missed 76 measured coefficients by 24 μV/K in the median, and nine in ten by under 100. Our checks add no k-points between the lines that a note describes, so a value can occasionally be off by several times what they show, above all where many bands cross near an edge, as in a supercell."}, "notes": ["Each mass is that of one parabolic band with as many holes and the same conductivity or Seebeck coefficient. Those are of the holes alone, and count the undoped crystal's own among them.", "The values without an axis are for grains of all orientations side by side.", "While one sign of carrier conducts, the coefficient depends on how the relaxation time changes with energy, and not on its length. The second set of values has scattering in proportion to the density of states, which in doped crystals missed measurements by more, nearly always falling short, and sometimes had the wrong sign.", "Doping only moves the Fermi level in the static crystal's bands, which is crude at 10²¹ per cm³. Phonon drag and polarons are left out, and whether the crystal can be so doped or so heated isn't calculated.", "The remaining notes are on the crystal's structure and ground state.", "Without spin–orbit coupling, a narrow gap in r²SCAN+rVV10 of a compound of Sb, Te, Hg or Tl can be too wide as well as too narrow."], "caution": "Some of these results are doubtful; see the notes after them.", "structure": {"cell": {"a": 3.542, "c": 14.18}, "sites": [["Mo", "2c", "1/3", "2/3", 0.25], ["Te", "4f", "1/3", "2/3", 0.6234]], "relaxed_in": "r²SCAN+rVV10", "starting_structure": "a measured one from the Crystallography Open Database"}, "values": {"net_doping_per_cm3": [1e+18, 1e+19, 1e+20, 1e+21], "seebeck_coefficient_microvolt_per_K": {"300 K": [591, 394, 208, 62], "600 K": [679, 489, 294, 125], "900 K": [-31, 476, 351, 171]}, "seebeck_coefficient_with_scattering_by_density_of_states_microvolt_per_K": {"300 K": [510, 314, 143, 26], "600 K": [608, 418, 227, 65], "900 K": [null, 416, 280, 104]}, "seebeck_coefficient_by_axis_microvolt_per_K": {"a": {"300 K": [598, 402, 215, 65], "600 K": [688, 496, 301, 131], "900 K": [57, 498, 359, 178]}, "c": {"300 K": [564, 367, 183, 45], "600 K": [634, 452, 257, 79], "900 K": [-333, 343, 296, 108]}}, "conductivity_over_relaxation_time_1e18_per_ohm_m_s": {"300 K": [0.023, 0.23, 2.3, 20], "600 K": [0.021, 0.21, 2.1, 18], "900 K": [0.088, 0.2, 1.8, 17]}, "conductivity_over_relaxation_time_by_axis_1e18_per_ohm_m_s": {"a": {"300 K": [0.027, 0.27, 2.8, 26], "600 K": [0.027, 0.27, 2.7, 24], "900 K": [0.1, 0.26, 2.4, 22]}, "c": {"300 K": [0.014, 0.14, 1.3, 8.2], "600 K": [0.01, 0.1, 0.98, 6.7], "900 K": [0.059, 0.085, 0.71, 5.1]}}, "undoped_seebeck_coefficient_microvolt_per_K": {"600 K": -301, "900 K": -196}, "undoped_seebeck_coefficient_with_scattering_by_density_of_states_microvolt_per_K": {"600 K": -254, "900 K": -147}, "undoped_seebeck_coefficient_by_axis_microvolt_per_K": {"a": {"600 K": -205, "900 K": -114}, "c": {"600 K": -562, "900 K": -445}}, "undoped_conductivity_over_relaxation_time_1e18_per_ohm_m_s": {"600 K": 0.0029, "900 K": 0.091}, "undoped_conductivity_over_relaxation_time_by_axis_1e18_per_ohm_m_s": {"a": {"600 K": 0.0032, "900 K": 0.1}, "c": {"600 K": 0.0024, "900 K": 0.068}}, "undoped_carriers_of_each_sign_per_cm3": {"600 K": 4.8e+16, "900 K": 1.8e+18}, "fermi_level_below_the_valence_band_top_eV": {"300 K": [-0.1, -0.04, 0.03, 0.16], "600 K": [-0.27, -0.15, -0.03, 0.14], "900 K": [-0.41, -0.29, -0.11, 0.1]}, "conductivity_mass_in_electron_masses": {"300 K": [1.2, 1.2, 1.2, 1.4], "600 K": [1.3, 1.3, 1.3, 1.5], "900 K": [1.5, 1.5, 1.5, 1.7]}, "seebeck_mass_in_electron_masses": {"300 K": [2.1, 2.1, 2.2, 2.1], "600 K": [2.2, 2.2, 2.3, 2.4], "900 K": [2.4, 2.4, 2.4, 2.5]}, "highest_power_factor_over_relaxation_time_1e10_W_per_m_K2_s": {"300 K": 12, "600 K": 29, "900 K": 48}, "doping_at_that_power_factor_per_cm3": {"300 K": 3e+20, "600 K": 8e+20, "900 K": 1e+21}, "seebeck_coefficient_at_that_power_factor_microvolt_per_K": {"300 K": 142, "600 K": 141, "900 K": 171}, "gap_of_these_bands_eV": 0.87}, "ground_state": {"method": "r²SCAN+rVV10", "program": "dft", "energy_above_hull_meV_per_atom": 0, "magnetic_order": "none"}, "notes_on_the_results": {"notes": ["The undoped crystal's own electrons and holes change the coefficient by 10 μV/K or more up to 10¹⁹ per cm³ at 900 K, and the second set's often at heavier doping and lower temperature too. Those values, of which some even have their sign reversed, hang on the gap, and on giving electrons and holes the same relaxation time. r²SCAN usually makes a gap too narrow. HSE06 gives these bands a gap of 1.15 eV.", "The bands have a gap of 0.87 eV, against a gap of 0.89 eV without spin–orbit coupling.", "The sums count the calculated bands' states within 1.2 eV of the band edges, with BoltzTraP2's limit on the Fermi function's argument (fd._FD_XMAX) set to 60. For the second set, our script finds the mean squared velocity at each energy in bins of 0.005 meV, on up to eight randomly shifted k-meshes.", "BoltzTraP2 interpolated the bands from 273 k-points that symmetry leaves distinct, and misses further points near the edges by about 1 meV. The crystal's lattice planes lie up to 14.2 Å apart, so each k-point near a band edge was put on a line of 12 across the zone, at right angles to those planes. As a check, the sums were repeated with lines of half as many, and with a Fourier series that is smoother from one line to the next, each time with other random shifts. That changes the given tables of Seebeck coefficients and conductivities by 5% or less, with a coefficient's size taken as at least 86 μV/K and at most 500. Any that it changes by over 5%, or doesn't give, is null, as is an axis's coefficient wherever its conductivity is. So is any mass or power factor that rests on one, or itself changes by over 10%, or whose best doping isn't settled.", "The undoped values hang on the gap, and the coefficient above all on the assumption that electrons and holes have the same relaxation time. At 600 K they hold only for a perfect crystal, since a real one's defects can outnumber so few carriers. At 300 K so few carriers cross the gap that they aren't given.", "The highest power factor is sought among the dopings of 10¹⁷ to 10²¹ per cm³ that give the coefficient the carriers' own sign, and leave the Fermi level within 0.5 eV of the gap. At 900 K it is still rising at one of those limits."]}, "run_times": {"this_property": ["r²SCAN single point, 2 runs (6 atoms): 2 s (98 k-points) and 3 s (363 k-points) on 4 vCPUs (AMD EPYC).", "r²SCAN single point with band energies, 2 runs (6 atoms, 243 k-points): 3 s (bands at 14 k-points) and 7 s (bands at 91 k-points) on 4 vCPUs (AMD EPYC).", "r²SCAN+SOC single point with band energies, 2 runs (6 atoms, 128 k-points): 22 s (bands at 104 k-points) and 51 s (bands at 32 k-points) on 16 vCPUs.", "r²SCAN+SOC single point with band energies, 2 runs (6 atoms, 128 k-points): 46 s (bands at 10 k-points) and 8.8 min (bands at 169 k-points) on 4 vCPUs.", "BoltzTraP2, band interpolation and Boltzmann transport, 3 runs (6 atoms, 10 bands): from 17 s (273 irreducible k-points) to 24 s (174 irreducible k-points) on 4 vCPUs (AMD EPYC), summing to 62 s.", "Together these used 63 vCPU-minutes."]}}